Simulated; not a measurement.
{"formula": "Hf", "space_group": "P6_3/mmc", "property": "relaxed structure and ground state", "method": {"name": "r²SCAN", "program": "VASP 6.6.1", "in_general": "The crystal is relaxed with density functional theory in VASP, a plane-wave PAW code, using r²SCAN, a meta-GGA functional, with spin. DFT starts from a learned potential's guess (PET-MAD or PET-OMat) where that lies near the starting structure, and from the starting structure too where the guess goes far. A few collinear magnetic orders are tried wherever a moment survives, and the relaxation keeps the starting symmetry unless such an order lowers it. All this is at 0 K, for perfectly ordered crystals, without zero-point energy, spin–orbit coupling, a Hubbard U or long-range dispersion forces. VASP gives the energies, forces and stresses, and our own optimiser moves the atoms and the cell, with the stress corrected for the finite cutoff."}, "structure": {"cell": {"a": 3.194, "c": 5.039}, "sites": [["Hf", "2c", "1/3", "2/3", 0.25]], "relaxed_in": "r²SCAN", "starting_structure": "a measured one from the Crystallography Open Database", "before_relaxation": {"space_group": "P6_3/mmc", "cell": {"a": 3.196, "c": 5.051}, "sites": [["Hf", "2c", "1/3", "2/3", 0.25]]}}, "values": {"volume_Å3_per_atom": 22.25, "density_g_per_cm3": 13.32, "formation_energy_eV_per_atom": 0.0, "cohesive_energy_eV_per_atom": 6.43, "band_gap_eV": 0.0, "magnetic_order": "none"}, "measured": ["Measured at an unlisted temperature: a = 3.196 Å and c = 5.051 Å (Russell, Journal of Applied Physics 24, 232, 1953; COD 1539076). The relaxed volume is 0.4% smaller."], "notes_on_the_results": {"notes": ["Relaxed Hf: space group P6_3/mmc, 2 atoms in the primitive cell, 22.25 Å³ per atom, 13.32 g/cm³", "Neighbours: Hf has 12 Hf (6 at 3.12 and 6 at 3.19 Å) [anticuboctahedron].", "Formation energy: 0.000 eV per atom, from hcp Hf (space group P6_3/mmc).", "Magnetism: no moments. No lower state came from starting with parallel spins.", "Band gap (r²SCAN): none, so it is a metal. The density of states at the Fermi level, averaged over about 0.1 eV, is 0.62 per eV per atom."]}, "run_times": {"this_calculation": ["VASP, r²SCAN single point, 3 runs (2 atoms, light settings): from 24 s (1,152 k-points) to 56 s (1,152 k-points, spin-polarised) on 4 vCPUs (AMD EPYC), summing to 1.8 min.", "The learned potential PET-OMat, finite-difference Hessian to precondition DFT's relaxation, 2 runs (2 atoms): 9 to 10 s each on 4 vCPUs (AMD EPYC).", "VASP, r²SCAN relaxation (2 atoms, 1,352 k-points, 2 steps): 60 s on 4 vCPUs (AMD EPYC).", "VASP, r²SCAN relaxation (2 atoms, 3,179 k-points, 2 steps): 65 s on 16 vCPUs (Intel Xeon).", "VASP, r²SCAN single point with band energies (2 atoms, 1,152 k-points, bands at 222 k-points): 64 s on 4 vCPUs (AMD EPYC).", "Together these used 34 vCPU-minutes."]}}